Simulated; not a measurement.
{"formula": "La2Rh5B4", "space_group": "Fmmm", "property": "surface energy and work function", "of": {"face": "(0 0 1)", "termination": "half a plane of Rh, with La at 1.21 Å beneath it as cut"}, "method": {"name": "r²SCAN on a slab", "program": "dft", "known_error": "In our r²SCAN tests, work functions were 0.2 eV too low on average and up to 0.7 (37 faces of 16 crystals), and five elements' mean surface energies within 21% of measurement; compounds' are untested."}, "notes": ["The surface stress is rough: in our test on one face of a metal, it went from 0.8 to 1.9 N/m with the mesh and the thickness.", "The cut leaves half of one plane on each side, and a face that ends in a whole plane can have very different values.", "The cut breaks 14.4 La–B (3.05 Å), 14.4 La–Rh (3.11 Å), 14.4 Rh–B (2.13 Å), 14.4 Rh–Rh (2.76 to 2.83 Å) and 7.2 La–La (3.67 Å) bonds per nm², for the two new faces together.", "The slab is bare and stoichiometric. A learned potential (PET-OMat) chose its cut and starting positions, from which r²SCAN relaxed it. A reconstruction may have been missed, and no other thickness was tried."], "structure": {"cell": {"a": 5.52, "b": 10.048, "c": 11.31}, "sites": [["La", "8i", 0, 0, 0.3571], ["Rh", "4a", 0, 0, 0], ["Rh", "8e", 0.25, 0.25, 0], ["Rh", "8f", 0.25, 0.25, 0.25], ["B", "16m", 0, 0.1626, 0.1293]], "relaxed_in": "r²SCAN", "starting_structure": "a measured one from the Crystallography Open Database", "slab": {"atoms": 22, "thickness_A": 11.3, "surface_cell": {"a": 5.52, "b": 5.73, "gamma": 61.2}}}, "values": {"surface_energy_J_per_m2": 2.07, "work_function_eV": 3.57, "tensile_surface_stress_averaged_over_directions_N_per_m": 4.6, "outer_atoms_move_out_from_slab_middle_A": {"Rh": -0.13}}, "ground_state": {"method": "r²SCAN", "program": "dft", "energy_above_hull_meV_per_atom": 0, "magnetic_order": "none"}, "notes_on_the_results": {"notes": ["Another cut of this face gives 2.1 J/m², as the mean of its two sides."]}, "run_times": {"this_property": ["The learned potential PET-OMat, first guess at the structure, which DFT may not use (11 atoms): 11 s on 4 vCPUs (AMD EPYC).", "The learned potential PET-OMat, screening and relaxations of candidate slabs, 3 runs (at most 112 atoms): from 48 s (1 face) to 5.8 min (13 faces) on 16 vCPUs, summing to 8.0 min.", "r²SCAN relaxation in a fixed cell, 6 runs (cell with vacuum): from 21 s (22 atoms, 49 k-points, 5 steps) to 2.5 min (66 atoms, 24 k-points, 6 steps) on 16 vCPUs (AMD EPYC), summing to 8.3 min.", "r²SCAN single point, 11 runs: from 19 s (11 atoms, 1,200 k-points) to 2.8 min (66 atoms, 54 k-points, cell with vacuum) on 16 vCPUs (AMD EPYC), summing to 13 min.", "Together these used 7.7 vCPU-hours.", "These runs were for 6 cuts of its faces together."]}}